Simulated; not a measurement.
{"step": "Al(CH3CH(CH2)CH3)3Cl* → Al(CH3CH(CH2)CH3)2Cl* + CH3CH(CH2)CH3*", "abbreviations": {"CH3CH(CH2)CH3": "isobutyl, C4H9"}, "face": "RuAl(100)", "about": "Part of a network of reactions for the thermal atomic layer deposition of RuAl on itself. The slab was cut from the crystal at rev-vdW-DF2's lattice (a = 2.993 Å), and is 8.8 Å thick, with its lowest 57% of atoms held and Al outermost. In rev-vdW-DF2 it had the lowest surface energy of 8 endings of 5 low-index faces that aren't polar, each in its smallest cell, at chemical potentials midway between those of the film's equilibria with its two neighbouring solids. In rev-vdW-DF2's tests of this slab with Cl, CO and an adatom, a finer k-mesh than the energies' moved an energy of adsorption by up to 0.02 eV (0.9%), a wider cell (where the site was the same) by 0.02 eV (0.9%), and more held layers by 0.02 eV (1.2%), where the percentages are of those energies' mean size.", "method": "Plane-wave PAW DFT in our DFT code. rev-vdW-DF2 made the structures and vibrations, from starts that learned potentials proposed, and r²SCAN+rVV10, optB88-vdW and RPBE are single points on those structures. optB88-vdW is close kin to rev-vdW-DF2, so their agreement shows little, and RPBE has no dispersion, so it binds large fragments too weakly. A star marks what is adsorbed. Each fragment is alone in its cell on a clean face, where a film that grows is crowded and rough. Energies are electronic, with no zero-point energy unless they say so. The slab is Al72Ru54, with its lowest 72 atoms held, in a cell of 1.61 nm² by 32.5 Å, with a dipole correction. Its k-mesh is 2×2 shifted for structures and 3×3 for energies, which are extrapolated from a Gaussian smearing of 0.2 eV. Each energy had a search for lower electronic states. rev-vdW-DF2's also tested for a magnet, and the other methods have spin only where it found one. Wavenumbers are with the slab held still, so by the reduced mass the stretch of a bond to one of its atoms is too low, by up to about half where that atom is much the lighter. Reactants and products are each at their lowest found, and apart, from runs that aren't among those timed here. Atoms count as bonded within 1.22 times the sum of their covalent radii plus 0.1 Å, and hollows of different stacking aren't told apart.", "search": "The learned potential PET-MAD began 36 scans and 80 guesses with the bonds half made, and refined the lowest, which it also tried at 24 other places. Another learned potential climbed from 32 copies of the lowest tops. DFT tried 3 of the lowest paths, and a lower one may exist. Moves between sites and conformers are taken to be faster than the step. One calculator jumped between all these structures, which is the likely cause of any warning on its trajectory's energy.", "known_errors": ["Against 15 barriers of small molecules on Ru, Rh, Ir and NiAl, derived from measurements (three are those of functionals that match molecular beams, one of them RPBE), the mean absolute error was 0.41 eV (46% of the mean size) in rev-vdW-DF2, 0.50 (55%) in r²SCAN+rVV10, 0.35 (39%) in optB88-vdW and 0.16 (18%) in RPBE. On average rev-vdW-DF2 put the 7 from the gas 0.56 eV (77%) too low, the 5 splittings on the surface 0.29 eV (31%) too low and the 3 recombinations 0.28 eV (22%) too high. In rev-vdW-DF2, 29 differences between them of over 0.2 eV (0.87 on average) were 58% off, and 86% had the right sign. So rev-vdW-DF2 missed our pass mark (0.2 eV and 25%, with differences under 50% off and 85% right in sign). RPBE met it. Trends between faces are barely tested. No measured case had a halogen, a precursor or a large ligand, or was on Mo or a silicide.", "In all 26 whole reactions that were checked against tabulated enthalpies (of metal halides, carbonyls and RuO₄), all four methods put the way from the gaseous precursor to the film too far uphill, by a mean 1.6 to 1.9 eV a molecule (47% to 57% of the mean size). Their spread doesn't show this error, and how it's shared among the steps is unknown.", "A random 162 steps were searched again on PET-MAD alone, about three times as hard and from another seed. In rev-vdW-DF2 its top was over 0.1 eV lower (about 14% of a typical barrier) in 24, and that much higher in 11. Only 10 of the lower ones were converged saddles that lead to the products, and those were at most 0.5 eV lower.", "As a test of the program alone, VASP made r²SCAN+rVV10 single points on the same structures for 1099 steps of smaller fragments without spin. Its barriers differed from our DFT code's by a mean 0.004 eV (0.6% of their mean size), and by at most 0.03."], "outcome": "On the lowest proposed path DFT couldn't converge this step's saddle, so the barrier is only an estimate, which may be too high or too low. The top is no stationary point: DFT relaxed it with its reacting coordinates held where PET-MAD's path was highest, and with springs on any other bond within the adsorbate that was about to part. ", "reaction_energy_eV": {"rev-vdW-DF2": -0.48, "r²SCAN+rVV10": -0.44, "optB88-vdW": -0.38, "RPBE": -0.28, "range": "0.20 eV, 51% of their mean size (0.10 eV without RPBE)", "signs": "agree"}, "in_rev-vdW-DF2": {"apart": {"Al(CH3CH(CH2)CH3)3Cl*": "Cl to 1 Al", "Al(CH3CH(CH2)CH3)2Cl*": "Al to 4 Al and 1 Ru; C to 1 Al; Cl to 1 Al", "CH3CH(CH2)CH3*": "C to 1 Al"}, "at_the_top": {"bonds_to_the_slab_Å": {"C15–Al(s)": [2.04], "Cl41–Al(s)": [2.83]}, "own_bonds_Å": {"Al1–C2": 1.96, "C2–C5": 1.54, "C5–C7": 1.53, "C5–C11": 1.53, "C15–C18": 1.54, "C18–C20": 1.53, "C18–C24": 1.53, "Al1–C28": 1.98, "C28–C31": 1.54, "C31–C33": 1.53, "C31–C37": 1.53, "Al1–Cl41": 2.19}, "bader_charge_e": -0.98, "bader_charges_e": {"Al1": 2.2, "C2": -0.69, "C5": 0.09, "C7": 0.03, "C11": 0.02, "C15": -0.6, "C18": 0.07, "C20": 0.03, "C24": 0.02, "C28": -0.71, "C31": 0.08, "C33": 0.02, "C37": 0.02, "Cl41": -0.87}, "work_function_eV": {"clean": 3.39, "with_it": 3.22}, "largest_move_of_a_slab_atom_Å": 0.27, "wavenumbers_cm-1": "24i 27 29 33 37 44 51 60 65 66 75 82 84 100 107 119 150 159 170 211 232 237 242 248 255 267 278 315 333 368 372 374 393 402 415 446 549 595 601 633 679 689 794 796 802 880 896 899 923 928 932 934 937 939 949 989 990 999 1036 1054 1097 1136 1146 1148 1155 1160 1162 1180 1189 1261 1273 1294 1301 1309 1310 1338 1345 1348 1355 1364 1367 1375 1382 1387 1423 1425 1430 1432 1436 1438 1442 1442 1446 1450 1454 1455 2591 2801 2859 2894 2904 2905 2907 2909 2913 2918 2924 2926 2929 2937 2962 2965 2967 2975 2982 2983 2986 2989 2990 2993 2998 3002 3002", "structure_Å": "Al1 0.00 0.00 3.73; C2 -0.42 0.89 5.42; H3 -0.93 0.15 6.06; H4 -1.18 1.67 5.23; C5 0.77 1.52 6.18; H6 1.47 0.70 6.45; C7 0.31 2.17 7.48; H8 -0.39 3.00 7.27; H9 -0.22 1.45 8.13; H10 1.16 2.59 8.05; C11 1.53 2.53 5.31; H12 1.93 2.06 4.39; H13 0.87 3.35 5.00; H14 2.38 2.96 5.86; C15 -1.27 2.81 2.31; H16 -1.35 1.74 2.60; H17 -0.28 3.16 2.63; C18 -2.39 3.62 2.99; H19 -2.84 4.30 2.21; C20 -1.90 4.55 4.10; H21 -1.09 5.21 3.73; H22 -1.49 3.98 4.95; H23 -2.71 5.19 4.48; C24 -3.54 2.73 3.47; H25 -4.39 3.34 3.84; H26 -3.21 2.07 4.29; H27 -3.91 2.09 2.66; C28 1.79 -0.61 3.16; H29 1.63 -1.36 2.36; H30 2.39 0.20 2.71; C31 2.57 -1.27 4.31; H32 2.76 -0.52 5.10; C33 1.76 -2.42 4.93; H34 1.54 -3.19 4.17; H35 2.31 -2.91 5.75; H36 0.80 -2.07 5.35; C37 3.94 -1.78 3.83; H38 4.51 -2.23 4.66; H39 4.54 -0.97 3.40; H40 3.81 -2.56 3.06; Cl41 -1.64 -1.18 2.87; Al(s) -1.29 2.81 0.27; Al(s) -1.29 -1.36 0.06"}}, "notes": ["Whatever has over nine atoms other than H is in a wider cell than the rest. Each energy is taken against its own cell's clean slab."], "run_times": ["a search for a fragment's poses with the learned potential PET-MAD (167 atoms): 1,919 s on 16 vCPUs (AMD EPYC).", "a search for a step's saddles with the learned potential PET-MAD (167 atoms): 7,249 s on 16 vCPUs (AMD EPYC).", "rev-vdW-DF2 search for a saddle and its ends in our DFT code, with the learned potential PET-MAD choosing the steps, 2 runs (167 atoms): 1,877 to 7,092 s each on 16 vCPUs (AMD EPYC).", "rev-vdW-DF2 relaxation of a slab in our DFT code (126 atoms): 84 s on 16 vCPUs (AMD EPYC).", "rev-vdW-DF2 single point on a slab in our DFT code, with a search for lower electronic states, 2 runs (126 atoms): 76 to 445 s each on 16 vCPUs (AMD EPYC, Intel Xeon).", "r²SCAN+rVV10 single point on a slab in our DFT code, with a search for lower electronic states, 2 runs (126 to 167 atoms): 322 to 784 s each on 16 vCPUs (AMD EPYC, Intel Xeon).", "optB88-vdW single point on a slab in our DFT code, with a search for lower electronic states, 2 runs (126 to 167 atoms): 68 to 168 s each on 16 vCPUs (AMD EPYC).", "RPBE single point on a slab in our DFT code, with a search for lower electronic states, 2 runs (126 to 167 atoms): 115 to 222 s each on 16 vCPUs (AMD EPYC, Intel Xeon).", "searches for saddles and their ends with a learned potential, and not DFT (167 atoms): 28 s on one shared H100.", "a run of our DFT code that needed more memory (167 atoms): 273 s on 16 vCPUs (AMD EPYC).", "rev-vdW-DF2 single point on a slab in our DFT code, with a search for lower electronic states (167 atoms): 593 s on 32 vCPUs (Intel Xeon).", "rev-vdW-DF2 force constants of an adsorbate by finite differences in our DFT code, 7 runs (167 atoms): 921 to 4,800 s each on 16 vCPUs (AMD EPYC, Intel Xeon)."]}